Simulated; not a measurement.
{"formula": "K3Na3SnI8", "space_group": "R-3m", "property": "relaxed structure and formation energy", "method": {"name": "r²SCAN+rVV10", "program": "our DFT code"}, "notes": ["A learned potential took the relaxation's first steps, and DFT finished it. No distortion of lower symmetry was looked for, except any that an order of spins or orbitals brings, so the crystal may be unstable against one.", "The values with spin–orbit coupling rest on a further run, with no atom moved. All the others leave it out. In our tests on six compounds, our DFT code and VASP differed by 0.01 eV per atom on average in the coupling's effect on the formation energy.", "The hull is built from a list of measured and predicted phases of these elements, in the same method. Most of those were relaxed by a learned potential and then loosely by DFT, which in a few left the potential's cell as it was.", "A label such as I1 counts that element's sites, in the structure's order.", "The formation energy is relative to bcc K, bcc Na, grey Sn and solid I₂.", "Our list of phases has no other structure of this formula, so none was compared.", "The gap of a halide in r²SCAN+rVV10 is typically 25 to 35% too narrow, by our tests.", "With spin–orbit coupling a gap in r²SCAN+rVV10 is usually too narrow, so it needn't be nearer the real one than the gap without."], "structure": {"cell": {"a": 9.269, "c": 23.888}, "sites": [["K", "9d", 0.5, 0, 0.5], ["Na", "9e", 0.5, 0, 0], ["Sn", "3a", 0, 0, 0], ["I", "6c", 0, 0, 0.2584], ["I", "18h", 0.1662, 0.8338, 0.0745]], "relaxed_in": "r²SCAN+rVV10", "before_relaxation": {"source": "a calculated one from the Alexandria database", "space_group": "R-3m", "cell": {"a": 9.504, "c": 24.404}, "sites": [["K", "9d", 0.5, 0, 0.5], ["Na", "9e", 0.5, 0, 0], ["Sn", "3a", 0, 0, 0], ["I", "6c", 0, 0, 0.2584], ["I", "18h", 0.1637, 0.8363, 0.0733]]}}, "values": {"formation_energy_eV_per_atom": -1.361, "energy_above_hull_meV_per_atom": 11, "cohesive_energy_eV_per_atom": 2.78, "band_gap_eV": 2.99, "gap_is_direct": false, "least_direct_gap_eV": 3.22, "density_g_per_cm3": 3.7, "volume_Å3_per_atom": 39.5, "magnetic_order": "none", "formation_energy_with_spin_orbit_eV_per_atom": -1.345, "band_gap_with_spin_orbit_eV": 2.89, "least_direct_gap_with_spin_orbit_eV": 3.1, "dimensions_of_bonding": 3, "is_polar": false, "nearest_neighbours_Å": {"Sn–I": 3.21, "Na–I": 3.22, "K–I": 3.46}, "neighbours": {"K": "6 I at 3.46 Å [KI₆ octahedron, angles 84 to 96°]", "Na": "6 I at 3.22 Å [NaI₆ octahedron]", "Sn": "6 I at 3.21 Å [SnI₆ octahedron]", "I1": "3 Na at 3.22 Å and 3 K at 3.46 Å", "I2": "1 Sn at 3.21 Å, 2 Na at 3.22 Å and 2 K at 3.46 Å"}, "lowest_mixture_of_other_formulas": [{"formula": "NaI", "space_group": "Fm-3m", "share_of_atoms": 0.4, "formation_energy_eV_per_atom": -1.472, "structure_is_from": "the Materials Project"}, {"formula": "KSnI3", "space_group": "Pnma", "share_of_atoms": 0.333, "formation_energy_eV_per_atom": -0.997, "structure_is_from": "the Materials Project"}, {"formula": "KI", "space_group": "Fm-3m", "share_of_atoms": 0.267, "formation_energy_eV_per_atom": -1.693, "structure_is_from": "the Materials Project"}], "energy_above_that_mixture_meV_per_atom": 11}, "notes_on_the_results": {"notes": ["Through its 6 I, Na shares edges with 4 Na and 2 Sn. Through its 6 I, Sn shares edges with 6 Na. That count leaves out K.", "No moments survive from a start with parallel spins.", "The band gap is indirect, from a point near k = (0.2, 0.37, 1.11) to the zone-boundary point k = (0, 0, 1.5). The least direct gap lies at the zone-boundary point k = (0.5, 0, 0.5). Here k is in the reciprocal axes of the conventional cell."], "on_the_method": {"known_error": "On compounds with a large volume per atom in our tests, it missed measured formation enthalpies by 0.06 eV per atom and volumes by 1.7% on average. Its competing phases and elements may have used any of our builds. Put on one zero, their energies agreed within 0.13 meV per atom in nine of ten, but about one magnetic run in fifty ended in another state."}}, "run_times": {"relaxation_and_ground_state": ["The learned potential PET-MAD, first guess at the structure, which DFT may not use (15 atoms): 20 s on 4 vCPUs (Intel Xeon).", "Our DFT code, r²SCAN+rVV10 single point, 2 runs (15 atoms, 16 k-points): 17 s and 28 s (spin-polarised) on 4 vCPUs (Intel Xeon).", "Our DFT code, r²SCAN+rVV10 relaxation, 2 runs (15 atoms): 8 s (16 k-points, 6 steps) and 10 s (4×4×4 k-mesh, 2 steps) on 16 vCPUs (Intel Xeon).", "Our DFT code, r²SCAN+rVV10 single point with band energies, 4 runs (15 atoms, 16 k-points): from 10 s (bands at 15 k-points) to 18 s (bands at 43 k-points) on 16 vCPUs (Intel Xeon), summing to 51 s.", "Our DFT code, r²SCAN+rVV10+SOC single point with band energies, 2 runs (15 atoms, 16 k-points): 21 s (bands at 9 k-points) and 27 s (with a search for the band edges over many further k-points) on 16 vCPUs (Intel Xeon).", "Together these used 36 vCPU-minutes."]}}